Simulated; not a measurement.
{"formula": "ZrAl2Ge2", "space_group": "Cmcm", "property": "plasma frequency and Fermi velocity", "method": {"name": "r²SCAN", "program": "The DFT code and BoltzTraP2 26.3.1", "known_error": "In our tests on 28 metals, its plasma frequencies missed the measured ones by 13% in the median and were mostly too high, most of all in the magnets Fe and FeSn, at 1.7 and 2.6 times the measured."}, "notes": ["BoltzTraP2 interpolated the bands from 546 irreducible k-points. The sums over the Fermi surface are at 300 K, without spin–orbit coupling. The plasma frequency is Drude's, unscreened. All electrons are taken to have one mean free path λ, which isn't calculated. Correlations that make electrons heavier are left out."], "values": {"plasma_frequency_eV": 4.73, "rms_fermi_velocity_1e5_m_per_s": 5.86, "resistivity_times_mean_free_path_1e-16_ohm_m2": 13.8, "lowest_plasma_frequency_eV": 3.24, "highest_plasma_frequency_eV": 5.36, "resistivity_times_mean_free_path_along_best_axis_1e-16_ohm_m2": 11.0, "resistivity_times_mean_free_path_along_worst_axis_1e-16_ohm_m2": 27.5}, "structure": {"cell": {"a": 3.826, "b": 23.693, "c": 3.837}, "sites": [["Zr", "4c", 0, 0.1579, 0.25], ["Al", "4c", 0, 0.5454, 0.25], ["Al", "4c", 0, 0.9554, 0.25], ["Ge", "4c", 0, 0.3746, 0.25], ["Ge", "4c", 0, 0.7499, 0.25]], "relaxed_in": "r²SCAN", "starting_structure": "a calculated one from the Alexandria database"}, "ground_state": {"method": "r²SCAN", "program": "dft", "energy_above_hull_meV_per_atom": 96, "magnetic_order": "none"}, "notes_on_the_results": {"notes": ["The plasma frequency is 5.36 eV along a, 5.29 along c and 3.24 along b, with a root mean square of 4.73. On their own k-mesh, these sums have 0.43 states per eV and atom at the Fermi level.", "The resistivity times λ is 11.0 × 10⁻¹⁶ Ω m² along c, 11.1 along a and 27.5 along b, with a harmonic mean of 13.8."]}, "run_times": {"this_property": ["r²SCAN single point with band energies, 5 runs (10 atoms, 240 k-points): from 9 s (bands at 100 k-points) to 27 s (bands at 546 k-points) on 16 vCPUs, summing to 77 s.", "BoltzTraP2, band interpolation and Boltzmann transport, 3 runs (10 atoms, 6 bands): from 7 s (100 irreducible k-points) to 7 s (546 irreducible k-points) on 4 vCPUs (AMD EPYC), summing to 21 s.", "Together these used 22 vCPU-minutes."]}}